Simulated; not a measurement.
{"formula": "Mg2NiWO6", "space_group": "P2_1/c", "property": "electric field gradients and quadrupole couplings", "method": {"name": "r²SCAN+U (U = 2.4 eV on Ni and 3 eV on W)", "program": "our DFT code", "known_error": "In our tests on 74 crystals, none a known magnet or with a U, 83 quadrupole couplings lay typically 10% from the measured ones, but small ones can be far off, and in four salts with nearly degenerate d orbitals Fe's Mössbauer splittings were mostly 1.6 to 3 times too large."}, "notes": ["The gradients are for atoms at rest. Vzz is the tensor's principal value of largest size. A coupling is the size of eQVzz/h, for the isotope's tabulated quadrupole moment Q (Stone, IAEA, INDC(NDS)-0833, 2021). A site's number counts its element's sites in the structure's order.", "Spin–orbit coupling is left out, which can move the gradients at and beside W. In our tests it moved some heavy elements' by next to nothing, and Bi's in Bi₂Se₃ by over half.", "The gradient at Ni is less sure than the known error says. In our repeats of gradients over 0.3 × 10²¹ V/m² that passed our other checks, our DFT code's and VASP's sizes differed by over a quarter at 17 of 48 sites of Ni and 12 of 44 of Ir, against 4% of all others.", "We haven't compared a gradient at W with measurement, so the known error doesn't cover it.", "The gradients are those of the magnetic state, whose order, uneven filling of the orbitals or slight distortion can give a site a gradient or an asymmetry that the structure's symmetry forbids. Where it makes a site's atoms differ, the largest is given. An NQR line leaves out the hyperfine field of that order, which would split it.", "The remaining notes are on the crystal's structure and ground state.", "In our tests on oxides of divalent Mn or Ni, the gap in r²SCAN with a U was mostly too narrow, by up to 1.8 eV.", "r²SCAN+U can choose the wrong magnetic order, or give one to a crystal that really has none."], "caution": "Some of these results are doubtful; see the notes after them.", "values": {"sites": {"Mg": {"Vzz_1e21_V_per_m2": -1.73, "asymmetry": 0.46, "Vzz_axis": "at 76° to its shortest bond (to O)", "isotope": "25Mg", "quadrupole_coupling_size_MHz": 8.32, "highest_NQR_line_MHz": 2.4}, "Ni": {"Vzz_1e21_V_per_m2": -4.21, "asymmetry": 0.67, "isotope": "61Ni", "quadrupole_coupling_size_MHz": 16.5, "highest_NQR_line_MHz": 8.84}, "W": {"Vzz_1e21_V_per_m2": 9.76, "asymmetry": 0.82}, "O1": {"Vzz_1e21_V_per_m2": 2.56, "asymmetry": 0.55, "isotope": "17O", "quadrupole_coupling_size_MHz": 1.58, "highest_NQR_line_MHz": 0.452}, "O2": {"Vzz_1e21_V_per_m2": 2.43, "asymmetry": 0.15, "isotope": "17O", "quadrupole_coupling_size_MHz": 1.5, "highest_NQR_line_MHz": 0.448}, "O3": {"Vzz_1e21_V_per_m2": 3.03, "asymmetry": 0.48, "isotope": "17O", "quadrupole_coupling_size_MHz": 1.88, "highest_NQR_line_MHz": 0.541}}}, "structure": {"cell": {"a": 5.094, "b": 5.28, "c": 9.07, "beta": 123.79}, "sites": [["Mg", "4e", 0.2284, 0.0543, 0.7364], ["Ni", "2a", 0, 0, 0], ["W", "2d", 0.5, 0, 0.5], ["O", "4e", 0.131, 0.1765, 0.4452], ["O", "4e", 0.2504, 0.697, 0.4171], ["O", "4e", 0.3936, 0.0742, 0.2633]], "relaxed_in": "r²SCAN+U (U = 2.4 eV on Ni and 3 eV on W)", "starting_structure": "a calculated one from the Materials Project"}, "ground_state": {"method": "r²SCAN+U", "program": "our DFT code", "energy_above_hull_meV_per_atom": 85, "magnetic_order": "antiferromagnetic"}, "notes_on_the_results": {"notes": ["Where the asymmetry is near 1, Vzz's sign and axis say little."]}, "run_times": {"this_property": ["Our DFT code, r²SCAN+U single point with electric field gradients (40 atoms, 96 k-points, spin-polarised): 66 s on 16 vCPUs (Intel Xeon)."]}}